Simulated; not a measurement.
{"formula": "HfZrRh2Sb2", "space_group": "R3m", "property": "infrared spectrum", "method": {"name": "r²SCAN, from the harmonic vibrations at Γ and the Born charges", "program": "dft", "known_error": "In our tests of r²SCAN on 200 measured infrared and Raman lines of 41 crystals, half of the frequencies were within 1.6% and nine in ten within 7%, soft ones worst, but no intensity was compared with a measurement."}, "notes": ["By symmetry, the optical modes are 5A1 + 5E, seen in both Raman and infrared spectra.", "Only a few kinds of bond are examined in naming a mode's motion, so it may also stretch others.", "The lines are at their harmonic, transverse frequencies. Stability away from Γ wasn't calculated. Intensities are areas, averaged over directions and for a mole of the formula as it's written. A relative one has the largest as 100. Brackets give the direction of the field that is absorbed. Only the main shares of the kinetic energy are given.", "The values leave out spin–orbit coupling.", "The remaining notes are on the crystal's structure and ground state.", "The gap in r²SCAN is typically 20 to 30% too narrow, by our tests."], "values": {"infrared_active_lines": 10, "strongest_line_cm-1": 207, "its_intensity_km_per_mol": 762, "total_intensity_km_per_mol": 1864, "highest_polar_longitudinal_frequency_cm-1": 243, "lines": [{"frequency_cm-1": 99, "symmetry": "E (⊥ c)", "relative_intensity": 0, "raman_active": true, "kinetic_energy": "Rh 41%, Sb 29%, Hf 19%"}, {"frequency_cm-1": 145, "symmetry": "E (⊥ c)", "relative_intensity": 3, "raman_active": true, "kinetic_energy": "Hf 46%, Sb 43%"}, {"frequency_cm-1": 155, "symmetry": "A1 (∥ c)", "relative_intensity": 5, "raman_active": true, "kinetic_energy": "Hf 62%, Sb 32%"}, {"frequency_cm-1": 162, "symmetry": "A1 (∥ c)", "relative_intensity": 0, "raman_active": true, "kinetic_energy": "Sb 76%, Rh 17%"}, {"frequency_cm-1": 180, "symmetry": "E (⊥ c)", "relative_intensity": 0, "raman_active": true, "kinetic_energy": "Sb 56%, Zr 30%", "motion": "stretches Rh–Sb"}, {"frequency_cm-1": 183, "symmetry": "A1 (∥ c)", "relative_intensity": 3, "raman_active": true, "kinetic_energy": "Rh 53%, Sb 28%, Zr 18%", "motion": "stretches Rh–Sb"}, {"frequency_cm-1": 197, "symmetry": "E (⊥ c)", "relative_intensity": 60, "raman_active": true, "kinetic_energy": "Rh 63%, Sb 31%", "motion": "stretches Rh–Sb"}, {"frequency_cm-1": 201, "symmetry": "A1 (∥ c)", "relative_intensity": 52, "raman_active": true, "kinetic_energy": "Rh 72%, Sb 23%", "motion": "stretches Rh–Sb"}, {"frequency_cm-1": 207, "symmetry": "E (⊥ c)", "relative_intensity": 100, "raman_active": true, "kinetic_energy": "Rh 53%, Zr 40%", "motion": "stretches Rh–Sb"}, {"frequency_cm-1": 216, "symmetry": "A1 (∥ c)", "relative_intensity": 21, "raman_active": true, "kinetic_energy": "Zr 66%, Rh 26%"}]}, "structure": {"cell": {"a": 4.441, "c": 21.761}, "sites": [["Hf", "3a", 0, 0, 0], ["Zr", "3a", 0, 0, 0.4999], ["Rh", "3a", 0, 0, 0.1245], ["Rh", "3a", 0, 0, 0.6254], ["Sb", "3a", 0, 0, 0.2504], ["Sb", "3a", 0, 0, 0.7496]], "relaxed_in": "r²SCAN", "starting_structure": "a calculated one from the Alexandria database"}, "ground_state": {"method": "r²SCAN", "program": "dft", "energy_above_hull_meV_per_atom": 0, "magnetic_order": "none"}, "notes_on_the_results": {"notes": ["The Born charges, as means over directions and each element's atoms, are 3.24 for Hf, 3.05 for Zr, −4.73 for Rh and 1.59 for Sb."]}, "run_times": {"this_property": ["r²SCAN DFPT Γ-point phonons, permittivity and Born charges with their ground state (6 atoms, 108 k-points, further k-points of its own for the field's response): 83 s on 4 vCPUs (Intel Xeon)."]}}